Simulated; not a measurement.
{"material": "GaN with Be on 25% of the cation sites and Si on 25% of the cation sites, stress-free", "wanted": "its permittivity, stiffness and piezoelectric constants", "series": ["GaN with 12 X on cation sites and 12 Si on cation sites, in a cell of 48 formula units, stress-free: the element X changes", "GaN with 12 Be on cation sites and 12 X on cation sites, in a cell of 48 formula units, stress-free: the element X changes", "GaN with n Be on cation sites and n Si on cation sites, in a cell of 48 formula units, stress-free: the number n changes"], "method": "Plane-wave PAW DFT in our DFT code, at 0 K, in a neutral periodic cell of 48 formula units, Ga24Be12Si12N48, with a smooth cutoff centred at 570 eV (510 in HSE06). Structures were searched with the learned potential PET-MAD, and relaxed on the forces of r²SCAN+rVV10. The cations are in one fixed quasi-random arrangement. The cell's a and c are relaxed, and it keeps its hexagonal shape. Values in r²SCAN, PBEsol, LDA and HSE06 are each relaxed again in that functional, on its own lattice. Gaps are between the last filled and the first empty level on four k-points that include Γ, after a search for lower electronic states. Optical permittivities and Born charges are by perturbation theory, on k-points that our DFT code refines. The ions' harmonic response, the stiffness and the Berry phases are by finite differences on a shifted 2×2×2 k-mesh, and in HSE06 on those four points.", "definitions": "Permittivities are relative and at fixed strain, stiffnesses are at fixed field, and piezoelectric constants are the proper ones. All are those of one domain, with no part from moving walls, hopping defects or a change of phase. Axis 3 is c, from a cation to the anion that it bonds along c, and the tensors are averaged about it. d33f = e33/C33 and e31f = e31 − e33·C13/C33 are a clamped film's, kt² = e33²/(e33² + ε₀·ε33·C33), and the sound speed is the longitudinal one at open circuit. The effective polar frequency is that at which one vibration with all the Born charges' strength would give the ions' part of the permittivity. The shifts are means along axis 3, for a field or a strain along it, and linearity is tested only there. Coordinations are Hoppe's effective ones.", "known_errors": ["Mean errors of r²SCAN+rVV10 against measurements at room temperature, with marks that were set beforehand: undoped wurtzites' stiffness, 5% on 15 values (mark 10%); undoped wurtzites' piezoelectric constants, 17% on 6 values (mark 20%); undoped wurtzites' static permittivity, 8% on 5 values (mark 15%); d33 in wurtzite alloys other than AlScN, 57% on 4 values (mark 30%), which misses; their gain in d33, 37% on 6 changes with doping (mark 50%); wurtzites' optical permittivity, 12% on 11 values (mark 10%) and 37% on 5 changes with doping (mark 50%), which misses.", "For GaN alone, the sizes were off by these amounts: static permittivity +0 to +1% (2 values); stiffness −2 to +5% (5 values); optical permittivity +1% (1 value).", "Most alloys' measured values are films' or resonators', and laboratories differ by up to about half, so that error may not all be the method's. Strained films, GaN's piezoelectric constants and hosts other than AlN, GaN and ZnO weren't checked against measurements.", "Against denser k-meshes, in three alloys, the semilocal permittivities, stiffnesses and e33 moved by 0.2% at most, and the shears' e by under 2%.", "In 8 polar cells VASP, along our DFT code's patterns of shifts, differed on average by 12.6% in the ions' part of ε33, 1.2% in e33 and 0.3% in C33.", "In 12 nitride alloys, the standard deviation between two or three quasi-random arrangements was 0 to 8% in e33, 1 to 12% in d33f and 0 to 5% in ε33."], "phases": {"wurtzite": {"static_permittivity_33": {"r²SCAN+rVV10": 10.71, "r²SCAN": 10.81, "PBEsol": 11.24, "LDA": 10.84, "HSE06": 10.58}, "static_permittivity_11": {"r²SCAN+rVV10": 9.9, "r²SCAN": 9.99, "PBEsol": 10.36, "LDA": 10.02, "HSE06": 9.78}, "optical_permittivity_33": {"r²SCAN+rVV10": 5.04, "r²SCAN": 5.03, "PBEsol": 5.47, "LDA": 5.35, "HSE06": 4.85}, "optical_permittivity_11": {"r²SCAN+rVV10": 4.89, "r²SCAN": 4.87, "PBEsol": 5.29, "LDA": 5.17, "HSE06": 4.72}, "e33_C_per_m2": {"r²SCAN+rVV10": 0.54, "r²SCAN": 0.46, "PBEsol": 0.6, "LDA": 0.68, "HSE06": 0.53}, "e31_C_per_m2": {"r²SCAN+rVV10": -0.23, "r²SCAN": -0.18, "PBEsol": -0.27, "LDA": -0.31, "HSE06": -0.2}, "e15_C_per_m2": {"r²SCAN+rVV10": -0.15, "r²SCAN": -0.11, "PBEsol": -0.18, "LDA": -0.21, "HSE06": -0.14}, "d33_pm_per_V": {"r²SCAN+rVV10": 1.6, "r²SCAN": 1.4, "PBEsol": 1.9, "LDA": 2.0, "HSE06": 1.6}, "d31_pm_per_V": {"r²SCAN+rVV10": -0.8, "r²SCAN": -0.6, "PBEsol": -0.9, "LDA": -1.0, "HSE06": -0.7}, "d15_pm_per_V": {"r²SCAN+rVV10": -1.3, "r²SCAN": -1.0, "PBEsol": -1.6, "LDA": -1.8, "HSE06": -1.2}, "d33f_pm_per_V": {"r²SCAN+rVV10": 1.26, "r²SCAN": 1.09, "PBEsol": 1.48, "LDA": 1.56, "HSE06": 1.25}, "e31f_C_per_m2": {"r²SCAN+rVV10": -0.35, "r²SCAN": -0.29, "PBEsol": -0.41, "LDA": -0.47, "HSE06": -0.32}, "thickness_coupling_kt2_percent": {"r²SCAN+rVV10": 0.7, "r²SCAN": 0.5, "PBEsol": 0.9, "LDA": 1.1, "HSE06": 0.7}, "C33_GPa": {"r²SCAN+rVV10": 428, "r²SCAN": 421, "PBEsol": 407, "LDA": 434, "HSE06": 422}, "C11_GPa": {"r²SCAN+rVV10": 387, "r²SCAN": 382, "PBEsol": 367, "LDA": 389, "HSE06": 383}, "C12_GPa": {"r²SCAN+rVV10": 122, "r²SCAN": 117, "PBEsol": 118, "LDA": 126, "HSE06": 119}, "C13_GPa": {"r²SCAN+rVV10": 97, "r²SCAN": 95, "PBEsol": 94, "LDA": 100, "HSE06": 98}, "C44_GPa": {"r²SCAN+rVV10": 116, "r²SCAN": 116, "PBEsol": 108, "LDA": 113, "HSE06": 118}, "sound_speed_along_c_km_per_s": {"r²SCAN+rVV10": 9.37, "r²SCAN": 9.31, "PBEsol": 9.17, "LDA": 9.35, "HSE06": 9.31}, "gap_eV": {"r²SCAN+rVV10": 3.18, "r²SCAN": 3.18, "PBEsol": 2.63, "LDA": 2.85, "HSE06": 4.08}, "lattice_constants_A": {"r²SCAN+rVV10": [3.034, 4.934], "r²SCAN": [3.04, 4.942], "PBEsol": [3.037, 4.942], "LDA": [3.011, 4.902], "HSE06": [3.038, 4.931]}, "what_explains_them_in_r²SCAN+rVV10": {"c_over_a": 1.626, "mean_u": 0.3763, "least_and_most_buckling_of_a_column_A": [0.5, 0.75], "volume_per_cation_site_A3": 19.66, "density_g_per_cm3": 4.91, "by_element": {"Ga": {"coordination": 3.9, "bond_A": 1.922, "bader_charge_e": 1.67, "born_charge_11_33_e": [2.61, 2.75], "shift_against_N_pm_per_MV_per_cm": 0.25, "shift_against_N_pm_per_percent_of_strain": 0.96}, "Be": {"coordination": 3.7, "bond_A": 1.781, "bader_charge_e": 1.73, "born_charge_11_33_e": [1.83, 1.89], "shift_against_N_pm_per_MV_per_cm": 0.27, "shift_against_N_pm_per_percent_of_strain": -0.14}, "Si": {"coordination": 3.9, "bond_A": 1.759, "bader_charge_e": 3.15, "born_charge_11_33_e": [3.14, 3.29], "shift_against_N_pm_per_MV_per_cm": 0.18, "shift_against_N_pm_per_percent_of_strain": 0.39}, "N": {"coordination": 3.7, "bond_A": 1.833, "bader_charge_e": -2.06, "born_charge_11_33_e": [-2.55, -2.67]}}, "largest_shear_stress_that_the_held_shape_leaves_GPa": 1.0, "effective_polar_frequency_11_33_per_cm": [591, 581], "ions'_part_of_the_permittivity_33": {"linear": 5.67, "between fields of ±1 MV/cm": 5.67}, "with_the_ions_clamped": {"e33_C_per_m2": -0.77, "C33_GPa": 536}, "ions'_part_of_e33_C_per_m2": {"linear": 1.31, "between strains of ±0.5%": 1.31}}}}, "changes": {"from": "GaN, stress-free", "the wurtzite phase's static permittivity along c": {"r²SCAN+rVV10": 0.17, "r²SCAN": 0.18, "PBEsol": 0.05, "LDA": 0.14, "HSE06": 0.3, "methods_agree_on_the_sign": "too close to tell"}, "the wurtzite phase's e33, in C/m²": {"r²SCAN+rVV10": -0.25, "r²SCAN": -0.27, "PBEsol": -0.15, "LDA": -0.13, "HSE06": -0.24, "methods_agree_on_the_sign": "yes"}, "the wurtzite phase's d33 with its plane clamped, in pm/V": {"r²SCAN+rVV10": -0.7, "r²SCAN": -0.73, "PBEsol": -0.48, "LDA": -0.42, "HSE06": -0.67, "methods_agree_on_the_sign": "yes"}, "the wurtzite phase's thickness coupling kt², in %": {"r²SCAN+rVV10": -0.9, "r²SCAN": -0.9, "PBEsol": -0.6, "LDA": -0.6, "HSE06": -0.9, "methods_agree_on_the_sign": "yes"}, "the wurtzite phase's C33, in GPa": {"r²SCAN+rVV10": 24, "r²SCAN": 22, "PBEsol": 25, "LDA": 25, "HSE06": 21, "methods_agree_on_the_sign": "yes"}}, "r²SCAN+rVV10_structure_of_the_wurtzite_phase": {"cell_A": [[9.102, 0.0, 0.0], [0.0, 10.51, 0.0], [0.0, 0.0, 9.868]], "fractional_positions": {"Ga": "0.0100 0.9913 0.0036; 0.1736 0.2501 0.0077; 0.0120 0.9965 0.5011; 0.1754 0.2449 0.5013; 0.0098 0.1596 0.7505; 0.1794 0.4173 0.7535; 0.0009 0.6728 0.2406; 0.0107 0.5018 0.4982; 0.0123 0.6741 0.7542; 0.3198 0.1562 0.2476; 0.4874 0.4159 0.2436; 0.4879 0.2437 0.5111; 0.4897 0.9258 0.2455; 0.4805 0.9218 0.7550; 0.8333 0.2451 0.0043; 0.6610 0.9990 0.5020; 0.8384 0.2453 0.4925; 0.6576 0.1690 0.7537; 0.8351 0.4155 0.7505; 0.6577 0.4993 0.9940; 0.8391 0.9288 0.2443; 0.6608 0.4970 0.5064; 0.8356 0.7559 0.5029; 0.6574 0.6667 0.7522", "Be": "0.0250 0.1581 0.2577; 0.1706 0.4112 0.2502; 0.1724 0.9253 0.2501; 0.1780 0.9180 0.7496; 0.3330 0.9948 0.0003; 0.3263 0.9984 0.5107; 0.3320 0.1612 0.7510; 0.4931 0.4119 0.7507; 0.3309 0.5010 0.9991; 0.3352 0.6665 0.7358; 0.6601 0.9980 0.0000; 0.8161 0.7615 0.0028", "Si": "0.0084 0.5030 0.0043; 0.1795 0.7523 0.9936; 0.1714 0.7605 0.5022; 0.4921 0.2445 0.9910; 0.4954 0.7530 0.9930; 0.3288 0.6605 0.2391; 0.3331 0.4988 0.5042; 0.4952 0.7552 0.4985; 0.6626 0.1695 0.2440; 0.8352 0.4173 0.2480; 0.6662 0.6687 0.2457; 0.8337 0.9173 0.7619", "N": "0.0168 0.0036 0.1965; 0.1572 0.2595 0.2000; 0.0063 0.1643 0.4292; 0.1836 0.4245 0.4314; 0.9966 0.9830 0.6993; 0.1790 0.2472 0.6946; 0.0022 0.1646 0.9424; 0.1669 0.4308 0.9485; 0.9934 0.4932 0.1851; 0.1818 0.7481 0.1776; 0.0153 0.6771 0.4378; 0.1806 0.9070 0.4322; 0.0026 0.5039 0.6886; 0.1819 0.7518 0.6763; 0.0129 0.6661 0.9548; 0.1781 0.9029 0.9306; 0.3192 0.9907 0.1747; 0.5054 0.2459 0.1774; 0.3358 0.1473 0.4383; 0.4861 0.4219 0.4381; 0.3192 0.0069 0.6851; 0.4877 0.2557 0.6992; 0.3421 0.1590 0.9400; 0.4864 0.4074 0.9423; 0.3215 0.5074 0.1836; 0.4983 0.7344 0.1833; 0.3346 0.6670 0.4296; 0.4910 0.9072 0.4413; 0.3434 0.5091 0.6777; 0.4905 0.7462 0.6717; 0.3389 0.6694 0.9375; 0.5000 0.9105 0.9526; 0.6649 0.0149 0.1824; 0.8164 0.2606 0.1991; 0.6603 0.1691 0.4222; 0.8351 0.4238 0.4247; 0.6747 0.9923 0.6966; 0.8343 0.2464 0.6857; 0.6547 0.1646 0.9478; 0.8473 0.4269 0.9471; 0.6759 0.5073 0.1987; 0.8164 0.7493 0.1837; 0.6523 0.6735 0.4275; 0.8326 0.9201 0.4366; 0.6565 0.4942 0.6973; 0.8318 0.7587 0.6975; 0.6580 0.6767 0.9474; 0.8233 0.9126 0.9384"}}, "run_times": ["one phase's search with PET-MAD, and its r²SCAN+rVV10 relaxations in our DFT code, 2 runs (96 atoms): 122 to 158 s each on 8 vCPUs (AMD EPYC).", "r²SCAN+rVV10 relaxations and responses to fields and strains, for 1 phase, in our DFT code (96 atoms): 5,645 s on 16 vCPUs (Intel Xeon).", "the phases relaxed again in r²SCAN, in our DFT code, with steps from PET-MAD (96 atoms): 39 s on 8 vCPUs (AMD EPYC).", "r²SCAN relaxations and responses to fields and strains, for 1 phase, in our DFT code (96 atoms): 1,175 s on 16 vCPUs (AMD EPYC).", "the phases relaxed again in PBEsol, in our DFT code, with steps from PET-MAD (96 atoms): 72 s on 8 vCPUs (Intel Xeon).", "PBEsol relaxations and responses to fields and strains, for 1 phase, in our DFT code (96 atoms): 2,342 s on 16 vCPUs (Intel Xeon).", "the phases relaxed again in LDA, in our DFT code, with steps from PET-MAD (96 atoms): 37 s on 8 vCPUs (AMD EPYC).", "LDA relaxations and responses to fields and strains, for 1 phase, in our DFT code (96 atoms): 996 s on 16 vCPUs (Intel Xeon).", "HSE06 relaxations and responses to fields and strains, for 1 phase, in our DFT code (96 atoms): 5,028 s on 16 vCPUs (AMD EPYC)."]}